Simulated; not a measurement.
{"formula": "Al2SiS", "space_group": "I-42d", "property": "lattice thermal conductivity", "of": {"temperature_K": 300}, "method": {"name": "the phonons' Boltzmann equation with three-phonon, four-phonon and isotope scattering, and wave-like tunnelling between branches, on forces from r²SCAN", "program": "The DFT code, phono3py 4.13 and FourPhonon 1.3, with our own scripts for the force constants", "known_error": "In our test of r²SCAN near 300 K on 44 crystals that are bonded in three dimensions, it lay typically 13% above single crystals' measured values and 50% above polycrystals', and one in ten was off by a factor of 2."}, "notes": ["The crystal is taken as perfectly ordered, and any mixing of its elements on one kind of site, as in a solid solution, would usually lower the conductivity, and greatly if their masses differ widely.", "The conductivity is a mean over directions, for the perfect lattice as it is at 0 K, whether or not that survives to this temperature.", "The force constants were fitted to the forces in 140 randomly displaced supercells, with Born charges found by perturbation theory with r²SCAN.", "The strongest bonds set the cubic forces' share, which says little of a loosely held atom.", "The carriers' medians are weighted by the heat that each mode carries, and that of the free path needn't be the product of the other two. These medians follow whichever modes still carry the heat, so more scattering can raise them.", "Branches are counted from the lowest at each wavevector.", "The phonons' mesh has 1,210 wavevectors, and a listed mode's share of the heat is that of all its equivalent wavevectors together. The modes nearest Γ also stand for the longer waves that the mesh misses, so their shares, and those of the lowest frequencies, depend on the mesh.", "Tunnelling between branches is in the conductivity, and is left out of the shares of the heat and of the medians.", "The grains' walls are taken to scatter every phonon. The values by axis within one grain have the bulk crystal's tunnelling.", "Wavevectors q are in the reciprocal axes of the conventional cell.", "The remaining notes are on the crystal's structure and ground state.", "The gap in r²SCAN is typically 20 to 30% too narrow, by our tests."], "values": {"conductivity_W_per_m_K": 24, "conductivity_by_axis_W_per_m_K": {"a": 24, "b": 24, "c": 24}, "isotopically_pure_conductivity_W_per_m_K": 24, "conductivity_in_100_nm_grains_W_per_m_K": 12, "conductivity_by_axis_within_one_100_nm_grain_W_per_m_K": {"a": 12, "b": 12, "c": 11}, "frequency_below_which_heat_is_carried_in_100_nm_grains_cm-1": {"50%": 107, "90%": 216}, "percent_of_heat_by_the_lowest_three_branches_in_100_nm_grains": 58, "lattice_thermal_diffusivity_mm2_per_s": 15, "isochoric_heat_capacity_MJ_per_m3_K": 1.62, "heat_carriers": {"median_free_path_nm": 110, "median_speed_km_per_s": 3.7, "median_lifetime_ps": 28, "percent_of_heat_capacity_that_carries_half_the_heat": 2.1}, "frequency_below_which_heat_is_carried_cm-1": {"50%": 82, "90%": 173}, "percent_of_heat_by_frequency_cm-1": {"0 to 25": 3, "25 to 50": 21, "50 to 75": 19, "75 to 100": 22, "100 to 125": 13, "125 to 150": 8, "150 to 175": 5, "175 to 200": 3, "200 to 225": 2, "over 225": 5}, "percent_of_heat_by_branch": {"1": 32, "2": 23, "3": 20, "4": 2, "5": 3, "6": 4, "7 to 24": 15}, "modes_that_carry_the_most_heat": [{"branch": 3, "at": "q = (1/11, 0, 0)", "equivalent_wavevectors": 4, "frequency_cm-1": 37, "speed_km_per_s": 6.8, "lifetime_ps": 140, "percent_of_heat": 3.8}, {"branch": 1, "at": "q = (1/11, 0, 1/5)", "equivalent_wavevectors": 8, "frequency_cm-1": 28, "speed_km_per_s": 3.4, "lifetime_ps": 290, "percent_of_heat": 3.6}, {"branch": 3, "at": "q = (1/11, 0, 1/5)", "equivalent_wavevectors": 8, "frequency_cm-1": 61, "speed_km_per_s": 7.3, "lifetime_ps": 46, "percent_of_heat": 2.6}, {"branch": 2, "at": "q = (1/11, 0, 0)", "equivalent_wavevectors": 4, "frequency_cm-1": 26, "speed_km_per_s": 4.6, "lifetime_ps": 150, "percent_of_heat": 1.9}, {"branch": 1, "at": "q = (1/11, 0, 0)", "equivalent_wavevectors": 4, "frequency_cm-1": 25, "speed_km_per_s": 4.6, "lifetime_ps": 140, "percent_of_heat": 1.7}, {"branch": 3, "at": "q = (0, 0, 1/5)", "equivalent_wavevectors": 2, "frequency_cm-1": 42, "speed_km_per_s": 7.1, "lifetime_ps": 100, "percent_of_heat": 1.7}, {"branch": 3, "at": "q = (1/11, 1/11, 1/5)", "equivalent_wavevectors": 8, "frequency_cm-1": 78, "speed_km_per_s": 7.7, "lifetime_ps": 26, "percent_of_heat": 1.5}, {"branch": 1, "at": "q = (1/11, 1/11, 1/5)", "equivalent_wavevectors": 8, "frequency_cm-1": 35, "speed_km_per_s": 3.6, "lifetime_ps": 110, "percent_of_heat": 1.3}], "heat_capacity_weighted_anharmonic_linewidth_percent_of_frequency": 0.85, "cubic_forces_at_classical_thermal_displacements_percent_of_harmonic": 17, "four_phonon_percent_of_heat_carrying_phonons_scattering": 8, "tunnelling_percent_of_conductivity": 1}, "structure": {"cell": {"a": 5.545, "c": 11.265}, "sites": [["Al", "8d", 0.2469, 0.25, 0.125], ["Si", "4a", 0, 0, 0], ["S", "4b", 0, 0, 0.5]], "relaxed_in": "r²SCAN", "starting_structure": "a calculated one from the Alexandria database"}, "ground_state": {"method": "r²SCAN", "program": "dft", "energy_above_hull_meV_per_atom": 77, "magnetic_order": "none"}, "notes_on_the_results": {"notes": ["The conductivity would be 9% higher without four-phonon scattering, and unchanged in the relaxation-time approximation.", "Our own correction for the longest sound waves, which phono3py's mesh samples poorly, gives 10% of the conductivity.", "By the fitted force constants, the lowest optical mode at Γ is 129 cm⁻¹, moving the atoms mostly perpendicular to c, with 58% of its kinetic energy on Al, 25% on Si and 17% on S; and the lowest mode of the waves that double the cell, at q = (1/2, 1/2, 0), is 96 cm⁻¹, moving the atoms mostly perpendicular to c, with 50% of its kinetic energy on Al, 25% on Si and 24% on S.", "A separate calculation of its harmonic spectrum, by frozen waves, found no imaginary mode at its own wavevectors."]}, "run_times": {"this_property": ["Drawing of randomly displaced supercells: 1 s on 4 vCPUs (AMD EPYC).", "r²SCAN single point, 66 runs: from 5 s (40 atoms, 9 k-points) to 13 s (40 atoms, 24 k-points) on 16 vCPUs (AMD EPYC), summing to 9.3 min.", "r²SCAN single point, 78 runs: from 7 s (24 atoms, 9 k-points) to 19 s (40 atoms, 6 k-points) on 4 vCPUs (AMD EPYC), summing to 17 min.", "r²SCAN DFPT permittivity and Born charges with their ground state (8 atoms, 5×5×5 k-mesh, further k-points of its own for the field's response): 9 s on 16 vCPUs (AMD EPYC).", "phono3py and FourPhonon, phonon Boltzmann transport with three-phonon scattering and randomly sampled four-phonon processes, after a fit of force constants to given forces (8 atoms, 1,210 three-phonon q-points): 2.9 min on 16 vCPUs (Intel Xeon).", "Together these used 4.4 vCPU-hours."]}}